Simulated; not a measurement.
{"formula": "ErVO4", "space_group": "I4_1/amd", "property": "a first look at the mean thermal expansion and, from orthorhombic up, each axis's", "method": {"name": "quasi-harmonic phonons in a learned potential, starting from the crystal as relaxed in r²SCAN", "program": "the learned potential PET-OMat", "settings": {"potential": "PET-OMat"}, "in_general": "The potential, not DFT, relaxes the crystal, whose phonons are calculated with it pulled and pushed. Grüneisen's relation gives the expansion, at the volume of 0 K. A potential's phonons can change erratically with strain. Which axis expands most is often wrong. The potential gives the forces and stresses. Our own scripts relax the crystal and take its compliance and force constants by finite differences, phonopy interpolates those, and the scripts sum over the modes.", "caveats": ["Our PAW files hold the 4f electrons of Er in the core, as those of a trivalent ion, so its 4f moments and levels are left out unless a method treats that shell by name."]}, "caution": "Some of these results are doubtful; see the notes after them.", "structure": {"origin_choice": 2, "cell": {"a": 7.06, "c": 6.233}, "sites": [["Er", "4a", 0, 0.75, 0.125], ["V", "4b", 0, 0.25, 0.375], ["O", "16h", 0, 0.0646, 0.1996]], "relaxed_in": "r²SCAN", "starting_structure": "a measured one from the Crystallography Open Database"}, "values": {"mean_linear_thermal_expansion_at_300_K_by_a_learned_potential_in_10⁻⁶/K": null, "mean_linear_thermal_expansion_from_300_to_1000_K_by_a_learned_potential_in_10⁻⁶/K": null, "mean_Grüneisen_parameter_at_300_K_by_a_learned_potential": null, "thermal_pressure_coefficient_at_300_K_by_a_learned_potential_in_MPa/K": null, "Reuss_bulk_modulus_at_300_K_by_a_learned_potential_in_GPa": null, "heat_capacity_at_constant_pressure_at_300_K_by_a_learned_potential_in_J/(K·mol_of_atoms)": null, "thermal_expansion_along_a_at_300_K_by_a_learned_potential_in_10⁻⁶/K": null, "thermal_expansion_along_b_at_300_K_by_a_learned_potential_in_10⁻⁶/K": null, "thermal_expansion_along_c_at_300_K_by_a_learned_potential_in_10⁻⁶/K": null}, "notes_on_the_results": {"notes": ["Thermal expansion, quasi-harmonic to first order, in the learned potential PET-OMat, which learned PBE: not settled, since on a structure that the potential relaxed and DFT didn't, the crystal's phonons, averaged over its pulls and pushes, have an imaginary mode of 36i cm⁻¹ at q = (0.39, 0.03, 0), which has 57% of its kinetic energy on Er. It may be unstable, or turn so under a slight strain, but a potential can also invent such a mode. Here q is in the reciprocal axes of the conventional cell."]}, "run_times": {"this_calculation": ["The learned potential PET-OMat, relaxation (12 atoms): 10 s on 4 vCPUs (AMD EPYC).", "The learned potential PET-OMat, relaxation, and quasi-harmonic phonons in supercells (12-atom unit cell): 1.8 min on 4 vCPUs (AMD EPYC).", "Together these used 7.7 vCPU-minutes."]}}